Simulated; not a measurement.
{"formula": "K3GdAs2S8", "space_group": "C2/c", "property": "Mössbauer parameters", "of": {"nucleus": "155Gd"}, "method": {"name": "r²SCAN+rVV10", "program": "dft", "known_error": "In our tests its isomer shifts missed 17 measured ones by 0.02 mm/s on average, of a range of 0.7."}, "notes": ["The parameters are for atoms at rest. Velocities are for the γ ray of 86.5 keV. The coupling is eQVzz, for the ground level's tabulated quadrupole moment Q of +1270 mb (Stone, IAEA, INDC(NDS)-0833, 2021).", "The isomer shift is against a source in SmPd₃, from the density at the nucleus by a straight line that is fitted to the measured shifts of 17 sites. Thirteen of those sites are in closely related silicides, and none is in an oxide. In our tests on three metals, Vzz was 0.4 to 1.6 times the measured one.", "Spin–orbit coupling is left out, which can move the gradients at and beside Gd. In our tests it moved some heavy elements' by next to nothing, and Bi's in Bi₂Se₃ by over half.", "The gradients are those of the magnetic state, whose order, uneven filling of the orbitals or slight distortion can give a site a gradient or an asymmetry that the structure's symmetry forbids.", "The remaining notes are on the crystal's structure and ground state.", "The gap in r²SCAN+rVV10 is typically 20 to 30% too narrow, by our tests.", "r²SCAN+rVV10 can choose the wrong magnetic order, or give one to a crystal that really has none."], "caution": "The crystal's structure or ground state is in some doubt; see the notes after the results.", "values": {"sites": {"Gd": {"isomer_shift_mm_per_s": 0.59, "quadrupole_coupling_mm_per_s": -4.74, "Vzz_1e21_V_per_m2": -10.8, "asymmetry": 0.37, "Vzz_axis": "at 46° to its shortest bond (to S)"}}}, "structure": {"cell": {"a": 10.342, "b": 18.553, "c": 8.749, "beta": 116.55}, "sites": [["K", "4a", 0, 0, 0], ["K", "4e", 0, 0.2359, 0.25], ["K", "4e", 0, 0.4947, 0.25], ["Gd", "4e", 0, 0.7435, 0.25], ["As", "8f", 0.2192, 0.3782, 0.1032], ["S", "8f", 0.0122, 0.3568, 0.5186], ["S", "8f", 0.1817, 0.1758, 0.65], ["S", "8f", 0.2002, 0.172, 0.0627], ["S", "8f", 0.246, 0.0084, 0.8728]], "relaxed_in": "r²SCAN+rVV10", "starting_structure": "a measured one from the Crystallography Open Database"}, "ground_state": {"method": "r²SCAN+rVV10", "program": "dft", "energy_above_hull_meV_per_atom": 0, "magnetic_order": "ferromagnetic", "kind_of_order_is_decided_in_this_method": false}, "notes_on_the_results": {"notes": ["No hyperfine field is given, since in our tests at Eu and Gd its contact part was 3 to 8 times the whole measured field.", "The remaining notes are on the crystal's structure and ground state.", "The magnetic order is undecided, since the lowest states are too close to rank with confidence."]}, "run_times": {"this_property": ["r²SCAN+rVV10 single point with electric field gradients (28 atoms, 48 k-points, spin-polarised): 2.0 min on 16 vCPUs (AMD EPYC)."]}}